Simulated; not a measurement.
{"step": "SiF2CH3* → SiFCH3* + F*", "face": "NiSi(010)", "about": "Part of a network of reactions for the thermal atomic layer deposition of NiSi on itself. The slab was cut from the crystal at rev-vdW-DF2's lattice (a = 5.156, b = 3.364, c = 5.600 Å), and is 6.7 Å thick, with its lowest 40% of atoms held and Ni and Si outermost. In rev-vdW-DF2 its surface energy is 16% above that of the lowest face that was tried, (111), at chemical potentials midway between those of the film's equilibria with its two neighbouring solids. In rev-vdW-DF2's tests of this slab with Cl, CO and an adatom, a finer k-mesh than the energies' moved an energy of adsorption by up to 0.01 eV (0.9%), a wider cell (where the site was the same) by 0.05 eV (3.9%), and more held layers by 0.03 eV (2.3%), where the percentages are of those energies' mean size. Large adsorbates in the wide cell also shift the top atoms sideways, by up to 0.5 Å, which those tests don't cover. ", "method": "Plane-wave PAW DFT in our DFT code. rev-vdW-DF2 made the structures and vibrations, from starts that learned potentials proposed, and r²SCAN+rVV10, optB88-vdW and RPBE are single points on those structures. optB88-vdW is close kin to rev-vdW-DF2, so their agreement shows little, and RPBE has no dispersion, so it binds large fragments too weakly. A star marks what is adsorbed. Each fragment is alone in its cell on a clean face, where a film that grows is crowded and rough. Energies are electronic, with no zero-point energy unless they say so. The slab is Ni40Si40, with its lowest 32 atoms held, in a cell of 1.16 nm² by 25 Å, with a dipole correction. Its k-mesh is 2×2 shifted for structures and 3×3 shifted for energies, which are extrapolated from a Gaussian smearing of 0.2 eV. Each energy had a search for lower electronic states. rev-vdW-DF2's also tested for a magnet, and the other methods have spin only where it found one. Wavenumbers are with the slab held still, so by the reduced mass the stretch of a bond to one of its atoms is too low, by up to about half where that atom is much the lighter. Reactants and products are each at their lowest found, and apart, from runs that aren't among those timed here. Atoms count as bonded within 1.22 times the sum of their covalent radii plus 0.1 Å, and hollows of different stacking aren't told apart.", "search": "The learned potential PET-MAD began 18 scans and 40 guesses with the bonds half made, and refined the lowest, which it also tried at 24 other places. Another learned potential climbed from 32 copies of the lowest tops. DFT tried 3 of the lowest paths, and a lower one may exist. Moves between sites and conformers are taken to be faster than the step. One calculator jumped between all these structures, which is the likely cause of any warning on its trajectory's energy.", "known_errors": ["Against 15 barriers of small molecules on Ru, Rh, Ir and NiAl, derived from measurements (three are those of functionals that match molecular beams, one of them RPBE), the mean absolute error was 0.41 eV (46% of the mean size) in rev-vdW-DF2, 0.50 (55%) in r²SCAN+rVV10, 0.35 (39%) in optB88-vdW and 0.16 (18%) in RPBE. On average rev-vdW-DF2 put the 7 from the gas 0.56 eV (77%) too low, the 5 splittings on the surface 0.29 eV (31%) too low and the 3 recombinations 0.28 eV (22%) too high. In rev-vdW-DF2, 29 differences between them of over 0.2 eV (0.87 on average) were 58% off, and 86% had the right sign. So rev-vdW-DF2 missed our pass mark (0.2 eV and 25%, with differences under 50% off and 85% right in sign). RPBE met it. Trends between faces are barely tested. No measured case had a halogen, a precursor or a large ligand, or was on Mo or a silicide.", "A random 162 steps were searched again on PET-MAD alone, about three times as hard and from another seed. In rev-vdW-DF2 its top was over 0.1 eV lower (about 14% of a typical barrier) in 24, and that much higher in 11. Only 10 of the lower ones were converged saddles that lead to the products, and those were at most 0.5 eV lower.", "As a test of the program alone, VASP made r²SCAN+rVV10 single points on the same structures for 1099 steps of smaller fragments without spin. Its barriers differed from our DFT code's by a mean 0.004 eV (0.6% of their mean size), and by at most 0.03."], "outcome": "The top is a saddle that was converged on DFT's forces, with a negative curvature along its mode. DFT relaxations from its two sides gave the structures before and after it. Those could stop at 0.05 eV/Å, so either may be a shelf and no true minimum.", "top_above_the_reactants_eV": {"rev-vdW-DF2": 0.41, "r²SCAN+rVV10": 0.46, "optB88-vdW": 0.47, "RPBE": 0.54, "range": "0.13 eV, 28% of their mean size (0.06 eV without RPBE)"}, "reaction_energy_eV": {"rev-vdW-DF2": -0.39, "r²SCAN+rVV10": -0.52, "optB88-vdW": -0.34, "RPBE": -0.31, "range": "0.21 eV, 54% of their mean size (0.18 eV without RPBE)", "signs": "agree"}, "rates": {"about": "By transition-state theory, at kT/h over the highest in free energy of the top and the two sides, with no tunnelling, diffusion or count of equivalent paths. Where two fragments meet, a constant is per site, and is to be multiplied by both coverages. The adsorbate's atoms vibrate harmonically on a rigid slab, with imaginary modes and those under 50 cm⁻¹ raised to that, which understates the entropy of what is loosely bound.", "°C": [200, 300, 400], "forward": {"rev-vdW-DF2_zero_point_change_to_the_top_eV": -0.04, "rev-vdW-DF2_prefactor_over_the_top_at_300_°C_per_s": "2.9e+12", "log10_rate_constant_per_s": {"rev-vdW-DF2": [8.5, 9.2, 9.7], "r²SCAN+rVV10": [8.0, 8.8, 9.4], "optB88-vdW": [7.9, 8.7, 9.3], "RPBE": [7.1, 8.1, 8.8], "range": [1.4, 1.1, 0.9], "range_without_RPBE": [0.6, 0.5, 0.4]}}, "backward": {"rev-vdW-DF2_zero_point_change_to_the_top_eV": -0.02, "rev-vdW-DF2_prefactor_over_the_top_at_300_°C_per_s": "7.0e+12", "log10_rate_constant_per_s": {"rev-vdW-DF2": [4.5, 5.9, 7.0], "r²SCAN+rVV10": [2.6, 4.4, 5.7], "optB88-vdW": [4.4, 5.9, 6.9], "RPBE": [4.0, 5.6, 6.7], "range": [1.9, 1.5, 1.3], "range_without_RPBE": [1.9, 1.5, 1.3]}}}, "in_rev-vdW-DF2": {"apart": {"SiF2CH3*": "Si to 1 Si", "SiFCH3*": "Si to 2 Si", "F*": "F to 1 Si"}, "along_the_path": {"before": {"eV_against_the_top_on_the_structures_mesh": -0.04, "parting_Si5–F7_Å": 1.88, "bonded": "Si to 1 Ni and 1 Si; F to 1 Si"}, "top": {"eV_against_the_top_on_the_structures_mesh": 0.0, "parting_Si5–F7_Å": 2.33, "bonded": "Si to 1 Ni and 1 Si; F to 1 Si"}, "after": {"eV_against_the_top_on_the_structures_mesh": -0.36, "parting_Si5–F7_Å": 3.67, "bonded": "Si to 2 Ni; F to 1 Si"}}, "at_the_top": {"bonds_to_the_slab_Å": {"Si5–Ni(s)": [2.16], "Si5–Si(s)": [2.78], "F7–Si(s)": [1.71]}, "own_bonds_Å": {"C1–H2": 1.1, "C1–H3": 1.1, "C1–H4": 1.1, "C1–Si5": 1.86, "Si5–F6": 1.61}, "bader_charge_e": -0.44, "bader_charges_e": {"C1": -0.75, "H2": 0.03, "H3": 0.04, "H4": 0.05, "Si5": 1.93, "F6": -0.85, "F7": -0.89}, "work_function_eV": {"clean": 5.01, "with_it": 4.75}, "d_band_centre_of_the_bonded_atoms_when_clean_eV": -1.77, "largest_move_of_a_slab_atom_Å": 0.17, "wavenumbers_cm-1": "61i 42 78 88 116 140 168 184 224 325 502 685 712 757 841 1220 1380 1386 2934 3014 3033", "structure_Å": "C1 0.00 0.00 3.26; H2 -0.74 0.58 2.70; H3 0.59 0.69 3.88; H4 -0.51 -0.71 3.92; Si5 1.18 -0.90 2.13; F6 2.05 -1.80 3.14; F7 -0.34 -2.60 1.63; Si(s) 0.27 -2.49 0.04; Ni(s) 1.75 -0.78 0.05"}}, "run_times": ["a search for a fragment's poses with the learned potential PET-MAD (87 atoms): 682 s on 16 vCPUs (AMD EPYC).", "a search for a step's saddles with the learned potential PET-MAD (87 atoms): 1,611 s on 16 vCPUs (AMD EPYC).", "rev-vdW-DF2 search for a saddle and its ends in our DFT code, with the learned potential PET-MAD choosing the steps (87 atoms): 650 s on 16 vCPUs (AMD EPYC).", "rev-vdW-DF2 relaxation of a slab in our DFT code (80 atoms): 40 s on 16 vCPUs (Intel Xeon).", "rev-vdW-DF2 single point on a slab in our DFT code, with a search for lower electronic states, 3 runs (80 to 87 atoms): 38 to 545 s each on 16 vCPUs (AMD EPYC, Intel Xeon).", "r²SCAN+rVV10 single point on a slab in our DFT code, with a search for lower electronic states, 2 runs (80 to 87 atoms): 249 to 477 s each on 16 vCPUs (Intel Xeon).", "optB88-vdW single point on a slab in our DFT code, with a search for lower electronic states, 2 runs (80 to 87 atoms): 35 to 81 s each on 16 vCPUs (AMD EPYC).", "RPBE single point on a slab in our DFT code, with a search for lower electronic states, 2 runs (80 to 87 atoms): 28 to 53 s each on 16 vCPUs (AMD EPYC).", "searches for saddles and their ends with a learned potential, and not DFT (87 atoms): 25 s on one shared H100.", "rev-vdW-DF2 force constants of an adsorbate by finite differences in our DFT code, 2 runs (87 atoms): 376 to 401 s each on 16 vCPUs (AMD EPYC)."]}